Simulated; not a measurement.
{"series": "MoO2Cl*, on the clean faces of conductors", "what_changes": "the face", "about": "These values are gathered from the members' own records, and the series may have further members that aren't given here. A pair of members is compared in the methods that have both. The methods disagree on it if two put it in opposite orders, each by more than any stated margin, and it's otherwise too close to tell if one is within that margin. Signs are counted likewise. A percentage is null where the mean size is within the margin. Agreement between methods doesn't show that they're right.", "quantities": [{"quantity": "the energy of MoO2Cl(g) → MoO2Cl*, in eV", "methods_and_checks": ["Plane-wave PAW DFT. rev-vdW-DF2 made the structures and vibrations, from starts that learned potentials proposed, and r²SCAN+rVV10, optB88-vdW and RPBE are single points on those structures. optB88-vdW is close kin to rev-vdW-DF2, so their agreement shows little, and RPBE has no dispersion, so it binds large fragments too weakly. A star marks what is adsorbed. Each fragment is alone in its cell on a clean face, where a film that grows is crowded and rough. Energies are electronic, with no zero-point energy unless they say so. Against 9 binding energies of H, O and small molecules on Ru, Rh and Ir, derived from measurements, the mean absolute error was 0.33 eV (29% of the mean size) in rev-vdW-DF2, 0.49 (43%) in r²SCAN+rVV10, 0.33 (29%) in optB88-vdW and 0.29 (25%) in RPBE. In rev-vdW-DF2, all of them were too strong. RPBE's error is mostly that of NH₃ and two alkanes, which it binds too weakly or not at all. In rev-vdW-DF2, 7 differences between them of over 0.2 eV (0.61 on average) were 25% off, and 100% had the right sign. So rev-vdW-DF2 missed our pass mark (0.2 eV and 25%, with differences under 50% off and 85% right in sign). Trends between faces are barely tested. No measured case had a halogen, a precursor or a large ligand, or was on Mo or a compound. In all 26 whole reactions that were checked against tabulated enthalpies (of metal halides, carbonyls and RuO₄), all four methods put the way from the gaseous precursor to the film too far uphill, by a mean 1.6 to 1.9 eV a molecule (47% to 57% of the mean size). Their spread doesn't show this error, and how it's shared among the steps is unknown."], "members": [{"member": "Mo(110)", "note": "In DFT 1 of its 5 starts didn't stay whole, and the lowest of those became MoO2* + Cl*, so this minimum may be a high and short-lived one, whose energy is no guide to how strongly the face binds it.", "rev-vdW-DF2": -5.51, "r²SCAN+rVV10": -5.95, "optB88-vdW": -5.48, "RPBE": -3.77}, {"member": "Mo(111)", "rev-vdW-DF2": -6.96, "r²SCAN+rVV10": -7.48, "optB88-vdW": -6.85, "RPBE": -5.34}, {"member": "Mo(321)", "rev-vdW-DF2": -6.69, "r²SCAN+rVV10": -7.12, "optB88-vdW": -6.6, "RPBE": -4.86}, {"member": "Mo₃Si(110)", "rev-vdW-DF2": -4.31, "r²SCAN+rVV10": -4.52, "optB88-vdW": -4.26, "RPBE": -2.93}, {"member": "Mo₅Si₃(110)", "rev-vdW-DF2": -4.11, "r²SCAN+rVV10": -4.36, "optB88-vdW": -4.02, "RPBE": -2.45}, {"member": "hexagonal MoSi₂(10-11)", "rev-vdW-DF2": -4.77, "r²SCAN+rVV10": -5.12, "optB88-vdW": -4.78, "RPBE": -3.24}, {"member": "tetragonal MoSi₂(110)", "rev-vdW-DF2": -4.47, "r²SCAN+rVV10": -4.57, "optB88-vdW": -4.44, "RPBE": -2.99}, {"member": "tetragonal MoSi₂(112)", "note": "It moves distant atoms of the slab by up to 0.41 Å, so its energy may include a change of the face itself.", "rev-vdW-DF2": -4.8, "r²SCAN+rVV10": -5.19, "optB88-vdW": -4.75, "RPBE": -3.54}, {"member": "β-Mo₂N(001)", "rev-vdW-DF2": -5.43, "r²SCAN+rVV10": -5.79, "optB88-vdW": -5.41, "RPBE": -3.86}], "agreement": {"margin": 0.05, "all methods but RPBE": {"on_each_member's_sign": {"agree": 9, "disagree": 0}, "on_each_pair's_order": {"agree": 34, "disagree": 0, "too_close_to_tell": 2}}, "all methods": {"on_each_member's_sign": {"agree": 9, "disagree": 0}, "on_each_pair's_order": {"agree": 33, "disagree": 1, "too_close_to_tell": 2}}, "r²SCAN+rVV10 against rev-vdW-DF2": {"on_each_member's_sign": {"agree": 9, "disagree": 0}, "on_each_pair's_order": {"agree": 34, "disagree": 0, "too_close_to_tell": 2}, "mean_difference": -0.339, "mean_absolute_difference_as_percent_of_the_mean_size": 6.5, "mean_absolute_difference_in_changes_between_members_as_percent_of_their_mean_size": 13.0}, "optB88-vdW against rev-vdW-DF2": {"on_each_member's_sign": {"agree": 9, "disagree": 0}, "on_each_pair's_order": {"agree": 35, "disagree": 0, "too_close_to_tell": 1}, "mean_difference": 0.0511, "mean_absolute_difference_as_percent_of_the_mean_size": 1.0, "mean_absolute_difference_in_changes_between_members_as_percent_of_their_mean_size": 3.9}, "RPBE against rev-vdW-DF2": {"on_each_member's_sign": {"agree": 9, "disagree": 0}, "on_each_pair's_order": {"agree": 34, "disagree": 1, "too_close_to_tell": 1}, "mean_difference": 1.56, "mean_absolute_difference_as_percent_of_the_mean_size": 29.9, "mean_absolute_difference_in_changes_between_members_as_percent_of_their_mean_size": 17.9}}}]}